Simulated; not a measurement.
{"formula": "NH4InI3", "space_group": "Pmm2", "property": "plasma frequency and Fermi velocity", "method": {"name": "r²SCAN+rVV10", "program": "The DFT code and BoltzTraP2 26.3.1", "known_error": "In our tests on 28 metals, its plasma frequencies missed the measured ones by 13% in the median and were mostly too high, most of all in the magnets Fe and FeSn, at 1.7 and 2.6 times the measured."}, "notes": ["BoltzTraP2 interpolated the bands from 450 irreducible k-points. The sums over the Fermi surface are at 300 K, without spin–orbit coupling. The plasma frequency is Drude's, unscreened. All electrons are taken to have one mean free path λ, which isn't calculated. Correlations that make electrons heavier are left out."], "caution": "The crystal's structure or ground state is in some doubt; see the notes after the results.", "structure": {"cell": {"a": 5.992, "b": 6.109, "c": 5.991}, "sites": [["N", "1a", 0, 0, 0], ["H", "2e", 0.1405, 0, 0.1002], ["H", "2g", 0, 0.1374, 0.9024], ["In", "1d", 0.5, 0.5, 0.4017], ["I", "1b", 0, 0.5, 0.4057], ["I", "1c", 0.5, 0, 0.3805], ["I", "1d", 0.5, 0.5, 0.899]], "relaxed_in": "r²SCAN+rVV10", "starting_structure": "a calculated one from the Alexandria database"}, "values": {"plasma_frequency_eV": 2.93, "rms_fermi_velocity_1e5_m_per_s": 8.43, "resistivity_times_mean_free_path_1e-16_ohm_m2": 50.4, "lowest_plasma_frequency_eV": 2.41, "highest_plasma_frequency_eV": 3.19, "resistivity_times_mean_free_path_along_best_axis_1e-16_ohm_m2": 42.6, "resistivity_times_mean_free_path_along_worst_axis_1e-16_ohm_m2": 75.1}, "ground_state": {"method": "r²SCAN+rVV10", "program": "dft", "energy_above_hull_meV_per_atom": 44, "magnetic_order": "none"}, "notes_on_the_results": {"notes": ["The plasma frequency is 3.19 eV along c, 3.12 along a and 2.41 along b, with a root mean square of 2.93. On their own k-mesh, these sums have 0.11 states per eV and atom at the Fermi level.", "The resistivity times λ is 42.6 × 10⁻¹⁶ Ω m² along c, 43.9 along a and 75.1 along b, with a harmonic mean of 50.4.", "The remaining notes are on the crystal's structure and ground state.", "The crystal's relaxation began in space group P1 with 9 atoms in the primitive cell, and ended within 0.03 Å of the higher symmetry of space group Pmm2.", "The crystal's strongest bonds, judged by their lengths, formed layers before its relaxation, and now form a three-dimensional network.", "In our runs, under 1% of the halogen-rich crystals that began from a measured structure were metals without moments. So the real crystal may distort, split its valences or take moments, and have a gap, though HSE06 seldom opened one in such a metal's own structure."]}, "run_times": {"this_property": ["r²SCAN+rVV10 single point with band energies, 3 runs (9 atoms, 200 k-points): from 16 s (bands at 320 k-points) to 24 s (bands at 450 k-points) on 16 vCPUs (Intel Xeon), summing to 58 s.", "BoltzTraP2, band interpolation and Boltzmann transport, 2 runs (9 atoms, 1 band): 2 s (162 irreducible k-points) and 2 s (450 irreducible k-points) on 4 vCPUs (AMD EPYC).", "Together these used 16 vCPU-minutes."]}}